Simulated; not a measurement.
{"formula": "YInO3", "space_group": "P6_3cm", "property": "relaxed structure and ground state", "method": {"name": "PBEsol", "program": "dft", "in_general": "The crystal is relaxed with density functional theory in a plane-wave PAW code, using PBEsol, a GGA functional, with spin. DFT starts from a learned potential's guess (PET-MAD or PET-OMat) where that lies near the starting structure, and from the starting structure too where the guess goes far. A few collinear magnetic orders are tried wherever a moment survives, and the relaxation keeps the starting symmetry unless such an order lowers it. All this is at 0 K, for perfectly ordered crystals, without zero-point energy, spin–orbit coupling, a Hubbard U or long-range dispersion forces."}, "values": {"volume_Å3_per_atom": 13.87, "density_g_per_cm3": 6.03, "formation_energy_eV_per_atom": -2.646, "band_gap_eV": 2.12, "least_direct_gap_eV": 2.31, "magnetic_order": "none"}, "structure": {"cell": {"a": 6.27, "c": 12.221}, "sites": [["Y", "2a", 0, 0, 0], ["Y", "4b", "1/3", "2/3", 0.0359], ["In", "6c", 0.3335, 0, 0.2703], ["O", "2a", 0, 0, 0.3036], ["O", "4b", "1/3", "2/3", 0.2401], ["O", "6c", 0.3056, 0, 0.0983], ["O", "6c", 0.3627, 0, 0.4403]], "relaxed_in": "PBEsol", "starting_structure": "a measured one from the Crystallography Open Database", "before_relaxation": {"space_group": "P6_3cm", "cell": {"a": 6.26, "c": 12.249}, "sites": [["Y", "2a", 0, 0, 0], ["Y", "4b", "1/3", "2/3", 0.0312], ["In", "6c", 0.334, 0, 0.2664], ["O", "2a", 0, 0, 0.2803], ["O", "4b", "1/3", "2/3", 0.2344], ["O", "6c", 0.309, 0, 0.0966], ["O", "6c", 0.3679, 0, 0.4361]]}}, "measured": ["Measured at an unlisted temperature: a = 6.260 Å and c = 12.249 Å (Pistorius and Kruger, Journal of Inorganic and Nuclear Chemistry 38, 1471, 1976; COD 4031663). The relaxed volume is 0.1% larger. In the measured cell, the relaxed fractional coordinates put every atom within 0.23 Å of its measured place."], "notes_on_the_results": {"notes": ["Relaxed YInO₃: space group P6_3cm, 30 atoms in the primitive cell, 13.87 Å³ per atom, 6.03 g/cm³", "Neighbours: Y1 and Y2 have 7 O at 2.26 to 2.50 Å. In has 5 O at 2.09 to 2.13 Å [InO₅ trigonal bipyramid]. O1 and O2 have 3 In at 2.12 to 2.13 Å and 1 Y at 2.40 to 2.50 Å. O3 and O4 have 1 In at 2.09 to 2.11 Å and 3 Y at 2.26 to 2.39 Å. The shortest Y–In distance is 3.50 Å, In–In 3.62 Å and Y–Y 3.62 Å.", "DFT ends in this structure both from the starting structure and from a learned potential's guess.", "Formation energy: −2.646 eV per atom, from hcp Y (space group P6_3/mmc), tetragonal In (space group I4/mmm) and O₂ molecules.", "Magnetism: no moments survive from a start with parallel spins.", "Band gap (PBEsol): 2.12 eV, indirect, from a point near k = (0.38, 0, 0) to Γ. The least direct gap is 2.31 eV, at Γ. Here k is in the reciprocal axes of the conventional cell."]}, "run_times": {"this_calculation": ["PBEsol single point, 3 runs (30 atoms): from 20 s (108 k-points) to 31 s (32 k-points, spin-polarised) on 4 vCPUs, summing to 81 s.", "PBEsol relaxation, 2 runs (30 atoms, 32 k-points): 27 s (6 steps) and 34 s (5 steps) on 4 vCPUs.", "PBEsol single point with band energies (30 atoms, 32 k-points, bands at 40 k-points): 35 s on 16 vCPUs (Intel Xeon).", "PBEsol single point with band energies (30 atoms, 32 k-points, bands at 13 k-points): 20 s on 4 vCPUs (Intel Xeon).", "Together these used 20 vCPU-minutes."]}}